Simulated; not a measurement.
{"material": "amorphous Zr₆₉W₁₉B₇P₅", "nominal_atomic_percent": {"B": 7.0, "P": 5.0, "W": 19.0, "Zr": 69.0}, "how_its_cells_were_made": "The learned potential PET-MAD-S 1.6 cooled 6 melts of about 100 atoms (starting temperature 4400 to 4500 K) at 120 K/ps, with its pressure corrected to DFT's, to 45% of their starting temperature, and then to 300 K in a few ps. VASP, in r²SCAN at one k-point, without spin, then relaxed each glass's atoms and volume at 0 K. So fast a quench leaves more disorder than a real glass has, and the composition may really crystallise or unmix.", "cell": "Number 3 of 6. One cell's values scatter about the glass's.", "atoms_in_the_cell": {"B": 7, "P": 5, "W": 19, "Zr": 69}, "structure": {"method": "A learned potential's quench, relaxed in r²SCAN by VASP.", "cubic_cell_side_angstrom": 12.656, "positions_angstrom": {"B": [[11.12, 10.01, 1.34], [7.11, 7.07, 5.57], [2.61, 0.97, 2.91], [7.35, 10.07, 12.4], [1.21, 11.06, 4.66], [1.32, 1.32, 1.64], [6.4, 1.31, 4.54]], "P": [[1.84, 5.04, 2.06], [12.47, 2.97, 9.95], [5.53, 8.14, 10.35], [10.56, 0.8, 7.45], [12.44, 3.73, 6.09]], "W": [[6.01, 8.33, 0.2], [7.5, 4.03, 8.45], [8.78, 7.85, 6.88], [9.43, 3.67, 1.31], [10.56, 9.01, 5.48], [4.08, 1.79, 4.6], [5.85, 10.04, 3.14], [3.93, 3.84, 11.56], [10.48, 3.81, 4.16], [2.86, 2.83, 1.14], [1.8, 8.65, 8.98], [5.37, 10.48, 11.18], [1.92, 0.49, 5.35], [10.01, 1.47, 2.44], [6.18, 11.41, 0.93], [0.24, 10.68, 9.08], [12.14, 2.66, 1.43], [0.53, 0.03, 3.27], [4.52, 4.63, 8.27]], "Zr": [[5.06, 8.74, 5.52], [5.22, 5.48, 5.52], [10.48, 3.34, 8.11], [7.77, 1.31, 0.53], [3.38, 11.3, 3.75], [5.84, 11.93, 5.7], [8.44, 3.76, 11.0], [4.79, 0.83, 11.88], [9.45, 11.29, 0.24], [0.58, 1.51, 7.69], [0.99, 8.73, 4.9], [2.9, 6.94, 6.9], [10.81, 7.79, 0.18], [7.21, 9.76, 8.42], [9.6, 6.25, 9.03], [10.59, 11.2, 3.49], [5.63, 12.22, 8.87], [2.95, 8.9, 11.48], [8.26, 4.82, 6.11], [1.11, 2.88, 3.67], [2.33, 10.69, 6.82], [7.33, 3.25, 3.4], [0.75, 10.1, 2.27], [8.53, 1.46, 5.64], [1.27, 4.64, 12.0], [10.59, 1.95, 11.83], [3.56, 0.84, 7.49], [2.63, 3.66, 6.26], [12.47, 7.46, 10.42], [9.23, 11.23, 6.81], [4.1, 4.2, 3.21], [1.25, 1.57, 11.8], [5.11, 1.01, 2.27], [6.14, 5.65, 10.86], [2.63, 11.81, 10.13], [10.96, 6.03, 6.05], [5.75, 2.5, 9.89], [11.74, 5.31, 2.12], [0.51, 5.13, 8.36], [11.27, 8.1, 3.08], [12.04, 12.53, 0.83], [11.36, 0.1, 9.87], [7.89, 11.77, 10.75], [7.78, 12.35, 3.2], [3.96, 6.09, 0.66], [10.29, 9.71, 9.43], [2.59, 2.99, 9.43], [12.23, 8.24, 7.52], [4.3, 9.54, 8.57], [3.29, 6.34, 10.0], [3.82, 9.22, 1.51], [5.89, 2.61, 6.59], [6.11, 7.01, 2.96], [7.92, 9.37, 4.74], [1.08, 7.39, 0.93], [8.19, 8.31, 11.09], [12.17, 11.46, 6.42], [8.31, 1.24, 8.78], [0.95, 5.68, 4.67], [8.34, 9.06, 1.78], [11.4, 1.41, 5.03], [6.1, 3.74, 0.63], [0.12, 10.22, 11.78], [6.28, 6.83, 7.98], [8.94, 6.24, 3.66], [2.68, 12.08, 0.81], [3.19, 7.16, 3.55], [11.07, 4.89, 11.46], [8.14, 6.14, 0.63]]}}, "density": {"method": "The volume that VASP's r²SCAN gave after the learned potential's quench.", "known_error": "Against 31 measured amorphous metals it was 3% high on average, and its root-mean-square error in a change was 9%.", "g_per_cm3": 8.21}, "resistivity": {"method": "Calculated by the Kubo–Greenwood formula, in r²SCAN without spin, by our plane-wave PAW DFT code, at 500 eV on a shifted 3×3×3 mesh. The formula's delta function is broadened to a half-width of 0.1 eV at 1/e of its height. The conductivity is averaged over the axes. The structure is VASP's relaxed one, with no thermal motion, so the temperature enters only by the Fermi function. Spin–orbit coupling, localisation beyond the cell, and a real sample's impurities, voids and surfaces are left out.", "known_error": "It narrowly missed our bar on 93 measured amorphous metals with under 40% of Mn, Fe and Co. It was about 10% low on average, and the root-mean-square error of the logarithm was 26% (32% among films), against 53% for one constant. By a split made afterwards, the 71 that are based on transition metals give 21% against 28%, with 83% of clearly different pairs in the right order, where our bar is 85%. All ten that measure over 300 µΩ cm came out at 0.4 to 0.7 of that. Only one of the 93 held nitrogen, and none was a boride or phosphide of an early transition metal.", "cautions": ["Some of these results are doubtful; see the notes after them."], "at_300_k_microohm_cm": 172.0, "at_other_broadenings_microohm_cm": {"0.05 eV": 183.0, "0.2 eV": 164.0, "0.4 eV": 156.0}, "notes_on_the_results": {"cautions": ["In this cell, the program found no broadening at which the conductivity is level at 300 K.", "Among the checked alloys that were calculated at 100 to 200 µΩ cm, one constant did as well as this method (22%), so a small difference from another such alloy may not be real."]}}, "density_of_states": {"method": "Our sums over the same levels, in r²SCAN without spin, by our plane-wave PAW DFT code, each broadened by exp(−x²/s²) with s = 0.15 eV, and counting both spins.", "known_error": "It wasn't checked against measurements. A measured Sommerfeld coefficient is larger than the bare one, by the electrons' coupling to vibrations and spins.", "at_the_fermi_level_per_ev_and_atom": 0.87}, "run_times": ["r²SCAN ground state and Kubo–Greenwood sums in our DFT code (100 atoms): 312 s on 16 vCPUs (AMD EPYC)."]}